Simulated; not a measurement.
{"case": "Y in place of Ni at the interface of NiSi₀.₅Ge₀.₅(010) on Si₀.₅Ge₀.₅(001)", "method": "The results below are calculated by density functional theory, and not measured. Each follows the name of its functional. The learned potential PET-MAD relaxed 226 starting structures. From its lowest and undistorted sites, r²SCAN in our DFT code (PAW, 500 eV, Gaussian smearing of 0.1 eV) relaxed 19 to 0.02 eV/Å on a shifted 3×3 k-mesh, and gave the listed sites' values on 5×5. The slab has a dipole correction. Its two ends are held, at the distance that PET-MAD's relaxation or else the clean cell gave, unless r²SCAN's stress across it was over 0.3 GPa and so reset that. HSE06, also in our DFT code, ran on the whole cell at r²SCAN's structures. Its value is its difference from r²SCAN on 3×3, added to r²SCAN's. Taking that on 2×2 instead moves the energies and shifts that are given by up to 0.07 eV. For 3 of HSE06's sites our DFT code warned that a state with a gap or unpaired electrons might lie lower, which wasn't pursued. Band edges are the bulk crystal's in the same functional, placed in the cell by the potential at its atoms. For the lower density, only each region's lowest site, and any undistorted rival of a distorted one, were relaxed again by r²SCAN in a wider cell, with spin where they had it and values on 3×3. The meshes leave a change of under about 0.03 eV between the densities unresolved. A site has spin only where a moment is given. Nothing has spin–orbit coupling.", "check_against_measurements": "This method failed its check against measurements: r²SCAN missed 14 segregation and partition energies at silicides and germanides by 0.46 eV (root mean square), against 0.28 eV for guessing zero, though nearly all of those rest on one study each and about half weren't at equilibrium. Its shifts at the lowest site missed 22 measured changes in the effective barrier, mostly at unknown densities of dopant, by 0.26 eV, against 0.29 eV for guessing no change, and had the right sign for only 11 of the 15 that were 0.1 eV or more. No measurement tested the segregation energy from the semiconductor's interior, which site is lowest, the barriers themselves, or any value in HSE06 or at the lower density.", "numerical_checks": "In 24 cases at contacts, r²SCAN single points in VASP came within 0.08 eV of our DFT code's for one segregation energy each and any shift, and a finer k-mesh moved those by up to 0.04 eV. A longer search found no lower site for that energy but for a form of Se in Si that only a dense sheet can take. A slab thinner by a fifth moved four dopants' energies at one contact by up to 0.07 eV from the semiconductor's interior and 0.13 eV from the metal's.", "limits": "This is one ordered interface at 0 K, with one dopant atom in each cell. It has no steps, dislocations, vacancies, clusters or second phases, which can dominate a real sample, and nothing tests whether so much of the dopant would dissolve.", "interface": "Calculated figures here are r²SCAN's, unless another method is named. NiSi₀.₅Ge₀.₅ (MnP type, with a = 5.21, b = 3.38 and c = 5.72 Å before straining) is laid with its (010) face on Si₀.₅Ge₀.₅(001), and its [1 0 0] direction along the semiconductor's [1 0 0]. The semiconductor has r²SCAN's own lattice, and the contact is strained to fit it, by +6.4% along that direction and −3.0% across it. This orientation was picked because it fits a small cell, and needn't be the one in which a real film grows. The SiGe is an ordered stand-in for the random alloy, in which every atom has two Si and two Ge neighbours. The contact's Si and Ge are ordered too. The Si₀.₅Ge₀.₅ ends in a plane of 2 Ge and 2 Si. The next plane has 2 Si, and the one over it 4 Ni, 2 Si and 2 Ge. At the interface, 2 Si lie off the contact's own sites, and are counted with it. The bonds from the semiconductor to the contact, up to 1.2 times the sum of the covalent radii, are 4 Si–Ni of 2.39 to 2.43 Å, 2 Ge–Si of 2.46 Å, 2 Ge–Ni of 2.46 Å and 2 Si–Si of 2.36 to 2.37 Å. The slab has 29 Å of the semiconductor under 16 Å of the contact. The contact's far face is held on the strained crystal's sites, and is bare. Hydrogen closes every bond of the semiconductor's far face. The learned potential PET-MAD searched over where each crystal ends and how the two lie, with single atoms of Ni and Si added or removed, and r²SCAN relaxed 10 of its lowest structures. The lowest of those was taken. Short anneals with that potential then found no lower arrangement of the same atoms. The search may have missed a lower structure, and kept only abrupt ones, so any mixing or further reaction of the two crystals is left out. The structure wasn't compared with a measured one.", "definitions": "The segregation energy is that of the cell with Y on the lowest site found at the interface, less that with it on the lowest found in one side's interior, both in place of Ni. It is negative where the dopant prefers the interface, which reaches from about 3.8 Å under the boundary to 4.1 Å over it. The boundary is the height at which Si₀.₅Ge₀.₅, below, meets NiSi₀.₅Ge₀.₅. The energies in sites count from that lowest site at the interface. Every cell is neutral and has one dopant, so in an interior too the dopants form a sheet. Its carriers can pass to the other side, 1 to 2 nm away, so that reference isn't a bulk crystal's at a set Fermi level. The shift is the doped cell's barrier for electrons less the clean cell's, from the electrostatic potential at the deep atoms of each side, so that it includes any band bending in the first 1 to 2 nm. The barrier for holes changes by as much the other way. A barrier lies between the Fermi level and a band edge of bulk Si₀.₅Ge₀.₅, and is negative where the Fermi level is in that band. Y was also tried in place of Ge or Si or as an interstitial, with DFT only where the potential put that near the lowest. Sites that replace different atoms are compared at the chemical potentials that the crystals Si, Ge and Ni₂SiGe set.", "warnings": ["Some of these results are doubtful; see the notes after them."], "dopant_density_in_1e14_per_cm2": 1.62, "segregation_energy_eV": {"from the interior of NiSi₀.₅Ge₀.₅": {"r2SCAN": -1.89, "HSE06": -1.95}}, "electron_barrier_shift_eV": {"r2SCAN": -0.17, "HSE06": -0.21}, "lowest_site_at_the_interface": {"relaxed_in": "r2SCAN", "place": "the second atomic layer of NiSi₀.₅Ge₀.₅", "sort": "in place of Ni", "height_over_the_boundary_A": 1.2, "neighbours": "3 Ge at 2.72 to 2.78 Å, 6 Si at 2.72 to 3.14 Å and 4 Ni at 2.86 to 3.27 Å", "replaces_atom": 99, "moved_off_that_site_A": 0.9, "largest_move_of_another_atom_A": 1.0}, "barriers_eV": {"r2SCAN": {"clean": {"for electrons": 0.54, "for holes": 0.06}, "doped": {"for electrons": 0.37, "for holes": 0.23}}, "HSE06": {"clean": {"for electrons": 0.73, "for holes": 0.19}, "doped": {"for electrons": 0.52, "for holes": 0.4}}}, "at_a_lower_density_in_r2SCAN": {"dopant_density_in_1e14_per_cm2": 0.81, "segregation_energy_eV": {"from the interior of NiSi₀.₅Ge₀.₅": -1.81}, "electron_barrier_shift_eV": -0.06, "neighbours_at_the_interface": "3 Ge at 2.70 to 2.81 Å, 6 Si at 2.71 to 3.13 Å and 4 Ni at 2.84 to 3.32 Å"}, "over_all_sorts_of_site_in_r2SCAN": {"lowest_sort": {"at the interface": "in place of Ge", "inside NiSi₀.₅Ge₀.₅": "in place of Ge"}, "segregation_energy_eV": {"from the interior of NiSi₀.₅Ge₀.₅": -0.89}, "electron_barrier_shift_eV": -0.16}, "sites": [{"relaxed_in": "r2SCAN", "place": "the interior of Si₀.₅Ge₀.₅", "sort": "in place of Ge", "height_over_the_boundary_A": -14.8, "neighbours": "4 Ge at 2.84 to 3.47 Å and 3 Si at 2.85 to 3.35 Å", "replaces_atom": 46, "moved_off_that_site_A": 0.9, "an_atom_beside_it_bonds_to_one_beside_its_copy_in_the_next_cell": true, "largest_move_of_another_atom_A": 0.9, "counts_as_the_interface": false, "energy_eV": {"r2SCAN": 2.37}, "raises_the_upper_ends_levels_against_the_lowers_by_eV": {"r2SCAN": 0.31}}, {"relaxed_in": "r2SCAN", "place": "the second atomic layer of NiSi₀.₅Ge₀.₅", "sort": "in place of Ni", "height_over_the_boundary_A": 1.1, "neighbours": "3 Ge at 2.72 to 2.86 Å, 4 Si at 2.79 to 3.40 Å and 3 Ni at 2.93 to 3.25 Å", "replaces_atom": 96, "moved_off_that_site_A": 0.6, "largest_move_of_another_atom_A": 0.7, "counts_as_the_interface": true, "energy_eV": {"r2SCAN": 0.47}, "electron_barrier_shift_eV": {"r2SCAN": -0.01}}, {"relaxed_in": "r2SCAN", "place": "the second atomic layer of NiSi₀.₅Ge₀.₅", "sort": "in place of Ge", "height_over_the_boundary_A": 1.1, "neighbours": "5 Ni at 2.87 to 3.05 Å, 6 Si at 3.06 to 3.37 Å and 4 Ge at 3.07 to 3.28 Å", "replaces_atom": 103, "moved_off_that_site_A": 0.9, "largest_move_of_another_atom_A": 1.3, "counts_as_the_interface": true, "energy_eV": {"r2SCAN": -0.6, "HSE06": -0.49}, "electron_barrier_shift_eV": {"r2SCAN": -0.16, "HSE06": -0.19}}, {"relaxed_in": "r2SCAN", "place": "the second atomic layer of NiSi₀.₅Ge₀.₅", "sort": "in place of Ni", "height_over_the_boundary_A": 1.2, "neighbours": "3 Ge at 2.72 to 2.78 Å, 6 Si at 2.72 to 3.14 Å and 4 Ni at 2.86 to 3.27 Å", "replaces_atom": 99, "moved_off_that_site_A": 0.9, "largest_move_of_another_atom_A": 1.0, "counts_as_the_interface": true, "energy_eV": {"r2SCAN": 0.0, "HSE06": 0.0}, "electron_barrier_shift_eV": {"r2SCAN": -0.17, "HSE06": -0.21}}, {"relaxed_in": "r2SCAN", "place": "the interior of NiSi₀.₅Ge₀.₅", "sort": "in place of Ni", "height_over_the_boundary_A": 8.2, "neighbours": "3 Si at 2.67 to 2.70 Å, 3 Ge at 2.72 to 2.78 Å and 8 Ni at 2.79 to 3.37 Å", "replaces_atom": 131, "moved_off_that_site_A": 0.4, "largest_move_of_another_atom_A": 0.8, "counts_as_the_interface": false, "energy_eV": {"r2SCAN": 1.89, "HSE06": 1.95}}, {"relaxed_in": "r2SCAN", "place": "the interior of NiSi₀.₅Ge₀.₅", "sort": "in place of Ge", "height_over_the_boundary_A": 8.3, "neighbours": "7 Ni at 2.66 to 3.08 Å, 4 Ge at 2.97 to 3.22 Å and 6 Si at 3.00 to 3.40 Å", "replaces_atom": 138, "counts_as_the_interface": false, "energy_eV": {"r2SCAN": 0.3}}, {"relaxed_in": "r2SCAN", "place": "the interior of NiSi₀.₅Ge₀.₅", "sort": "in place of Ge", "height_over_the_boundary_A": 9.9, "neighbours": "7 Ni at 2.65 to 3.09 Å, 4 Ge at 2.98 to 3.27 Å and 6 Si at 3.01 to 3.39 Å", "replaces_atom": 136, "counts_as_the_interface": false, "energy_eV": {"r2SCAN": 0.46}}], "change_in_an_electrons_potential_energy": {"about": "In r²SCAN, with the dopant on that lowest site: the median over the other atoms in slices of 4 Å, against the deep atoms of Si₀.₅Ge₀.₅.", "height_over_the_boundary_A": [-29, -25, -22, -19, -14, -10, -6, -2, 2, 6, 10, 14, 16], "eV": [0.0, 0.0, 0.0, 0.0, 0.0, 0.0, -0.01, -0.01, 0.18, 0.18, 0.17, 0.17, 0.16]}, "structures": {"about": "Cartesian positions in Å, both relaxed in r²SCAN. The doped one has the lowest site at the interface, and began from PET-MAD's relaxed structure. Atoms count from 1.", "cell": [[5.5488, 5.5488, 0.0], [-5.5488, 5.5488, 0.0], [0.0, 0.0, 60.2938]], "boundary_z": 37.36, "held_atoms": [1, 2, 3, 5, 17, 18, 19, 21, 33, 34, 35, 36, 37, 38, 39, 40, 147, 148, 149, 150, 151, 152, 153, 154, 171, 172, 173, 174, 175, 176, 177, 178], "clean": ["Si -1.590 3.885 7.855", "Ge 1.138 6.714 7.809", "Si -0.009 8.303 9.163", "Si -1.347 6.919 10.535", "Ge -2.717 5.565 9.111", "Ge -4.166 4.169 10.511", "Si -0.037 11.057 11.913", "Si -1.368 9.674 13.301", "Ge -2.756 8.297 11.906", "Ge 1.344 1.359 13.294", "Si -0.036 2.744 14.689", "Si 4.181 6.907 16.076", "Ge 2.797 5.523 14.682", "Ge 1.349 4.136 16.073", "Si -0.036 5.521 17.464", "Ge -2.752 2.748 17.463", "Si -1.590 9.435 7.854", "Ge 1.139 1.164 7.810", "Si -0.009 2.753 9.164", "Si -1.348 1.370 10.536", "Ge 2.831 5.565 9.110", "Ge 1.383 4.169 10.510", "Si -0.037 5.508 11.912", "Si -1.368 4.126 13.301", "Ge 2.793 8.297 11.907", "Ge 1.344 6.908 13.294", "Si -0.036 8.292 14.689", "Si -1.368 6.907 16.076", "Ge -2.752 5.523 14.682", "Ge 1.349 9.684 16.073", "Si 5.512 5.521 17.464", "Ge -2.752 8.297 17.463", "H -2.657 2.882 7.624", "H -1.137 4.275 6.495", "H 0.102 5.608 7.579", "H 1.543 7.179 6.412", "H -2.655 8.431 7.624", "H -1.137 9.824 6.493", "H -5.445 5.607 7.578", "H 1.546 1.631 6.413", "Si -1.367 4.136 18.853", "Ge 1.347 6.911 18.852", "Si -0.037 8.299 20.242", "Si -1.368 6.912 21.629", "Ge -2.753 5.524 20.241", "Ge 1.348 9.687 21.631", "Si 5.511 5.527 23.019", "Si -1.368 9.689 24.408", "Ge -2.752 8.299 23.020", "Ge 1.347 1.365 24.409", "Si -0.036 2.755 25.797", "Si -1.370 1.367 27.179", "Ge 2.793 5.524 25.797", "Ge 1.348 4.139 27.194", "Si -0.043 5.535 28.571", "Ge -2.749 2.747 28.579", "Si -1.367 9.684 18.853", "Ge 1.347 1.362 18.852", "Si -0.037 2.750 20.242", "Si -1.368 1.363 21.629", "Ge 2.796 5.524 20.241", "Ge 1.348 4.138 21.631", "Si -0.038 5.527 23.019", "Si -1.368 4.140 24.408", "Ge -2.752 2.750 23.020", "Ge 1.347 6.914 24.409", "Si -0.036 8.304 25.797", "Si -1.370 6.916 27.179", "Ge -2.756 5.525 25.797", "Ge 1.348 9.688 27.194", "Si 5.505 5.535 28.571", "Ge -2.749 8.296 28.579", "Si -1.367 4.146 29.961", "Ge 1.342 6.914 29.967", "Si -0.027 8.324 31.353", "Si -1.376 6.922 32.689", "Ge -2.772 5.510 31.353", "Ge 1.355 9.680 32.797", "Si 5.473 5.579 34.106", "Si -1.346 9.719 35.506", "Ge -2.712 8.254 34.162", "Ge 1.330 1.344 35.553", "Ge 2.514 5.207 36.939", "Si -1.367 9.695 29.961", "Ge 1.342 1.365 29.967", "Si -0.027 2.775 31.354", "Si -1.376 1.373 32.690", "Ge 2.777 5.510 31.353", "Ge 1.355 4.131 32.797", "Si -0.076 5.579 34.106", "Si -1.345 4.170 35.506", "Ge -2.712 2.705 34.162", "Ge 1.329 6.893 35.553", "Si 0.126 8.510 36.950", "Ge -3.035 5.207 36.939", "Ni 1.538 3.788 38.689", "Ni -1.284 6.700 40.695", "Ni 1.530 6.017 40.665", "Ni -1.062 8.659 39.070", "Si -2.990 7.413 39.230", "Ge 3.211 4.427 40.534", "Si 0.555 8.156 40.624", "Ge -0.123 5.308 39.091", "Ni 1.555 3.832 42.319", "Ni -1.299 6.717 43.904", "Ni 1.560 6.010 43.958", "Ni -1.167 8.699 42.245", "Si -2.988 7.287 42.316", "Ge 3.292 4.428 43.939", "Si 0.515 8.112 43.940", "Ge -0.180 5.383 42.304", "Ni 1.538 9.337 38.689", "Ni 4.265 6.700 40.695", "Ni -4.019 6.016 40.665", "Ni -1.062 3.110 39.070", "Si 2.559 7.413 39.230", "Ge -2.337 4.427 40.534", "Si 0.555 2.607 40.624", "Ge -0.123 10.857 39.092", "Ni 1.555 9.380 42.319", "Ni 4.250 6.717 43.904", "Ni -3.989 6.010 43.958", "Ni -1.167 3.150 42.245", "Si 2.561 7.287 42.317", "Ge -2.257 4.428 43.939", "Si 0.515 2.564 43.940", "Ge 5.369 5.383 42.304", "Si 0.126 2.961 36.950", "Si -1.284 6.764 37.699", "Si 4.265 6.764 37.699", "Ni 1.523 3.834 45.580", "Ni -1.302 6.710 47.252", "Ni 1.559 6.010 47.202", "Ni -1.153 8.676 45.592", "Si -2.967 7.288 45.583", "Ge 3.282 4.439 47.228", "Si 0.526 8.109 47.226", "Ge -0.205 5.415 45.582", "Ni 1.542 3.829 48.861", "Ni -1.299 6.710 50.478", "Ni 1.558 6.006 50.496", "Ni -1.157 8.685 48.873", "Si -2.993 7.278 48.860", "Ge 3.280 4.440 50.534", "Si 0.532 8.105 50.523", "Ge -0.179 5.393 48.862", "Ni 1.543 3.827 52.151", "Ni -1.289 6.707 53.794", "Ni 1.575 6.005 53.794", "Ni -1.142 8.674 52.151", "Si -2.969 7.275 52.151", "Ge 3.293 4.431 53.794", "Si 0.537 8.106 53.794", "Ge -0.176 5.402 52.151", "Ni 1.523 9.382 45.580", "Ni 4.247 6.710 47.252", "Ni -3.990 6.010 47.202", "Ni -1.153 3.127 45.592", "Si 2.582 7.288 45.583", "Ge -2.267 4.439 47.228", "Si 0.526 2.560 47.226", "Ge 5.344 5.415 45.582", "Ni 1.542 9.377 48.861", "Ni 4.250 6.710 50.478", "Ni -3.991 6.006 50.496", "Ni -1.157 3.136 48.873", "Si 2.555 7.278 48.860", "Ge -2.269 4.440 50.534", "Si 0.532 2.556 50.523", "Ge 5.370 5.393 48.862", "Ni 1.543 9.376 52.151", "Ni 4.260 6.707 53.794", "Ni -3.974 6.005 53.794", "Ni -1.142 3.126 52.151", "Si 2.580 7.275 52.151", "Ge -2.255 4.431 53.794", "Si 0.537 2.557 53.794", "Ge 5.373 5.402 52.151"], "doped": ["Si -1.590 3.885 7.659", "Ge 1.138 6.714 7.613", "Si -0.009 8.303 8.967", "Si -1.333 6.901 10.340", "Ge -2.717 5.565 8.915", "Ge -4.152 4.151 10.315", "Si -0.025 11.027 11.718", "Si -1.346 9.629 13.107", "Ge -2.745 8.267 11.712", "Ge 1.366 1.314 13.101", "Si -0.015 2.688 14.497", "Si 4.213 6.836 15.885", "Ge 2.818 5.467 14.490", "Ge 1.382 4.064 15.882", "Si -0.005 5.440 17.274", "Ge -2.721 2.667 17.273", "Si -1.590 9.435 7.657", "Ge 1.139 1.164 7.614", "Si -0.009 2.753 8.967", "Si -1.333 1.351 10.340", "Ge 2.831 5.565 8.914", "Ge 1.397 4.150 10.315", "Si -0.025 5.478 11.718", "Si -1.346 4.081 13.107", "Ge 2.804 8.266 11.712", "Ge 1.367 6.862 13.100", "Si -0.015 8.236 14.497", "Si -1.336 6.836 15.885", "Ge -2.731 5.467 14.490", "Ge 1.382 9.613 15.881", "Si 5.544 5.439 17.273", "Ge -2.721 8.216 17.273", "H -2.657 2.882 7.428", "H -1.137 4.275 6.299", "H 0.102 5.608 7.383", "H 1.543 7.179 6.216", "H -2.655 8.431 7.427", "H -1.137 9.824 6.297", "H -5.445 5.607 7.382", "H 1.546 1.631 6.217", "Si -1.325 4.039 18.664", "Ge 1.390 6.814 18.663", "Si 0.005 8.191 20.054", "Si -1.316 6.790 21.443", "Ge -2.712 5.417 20.054", "Ge 1.401 9.564 21.445", "Si 5.563 5.394 22.835", "Si -1.305 9.541 24.226", "Ge -2.701 8.167 22.835", "Ge 1.410 1.218 24.226", "Si 0.026 2.599 25.616", "Si -1.297 1.196 27.000", "Ge 2.855 5.368 25.616", "Ge 1.420 3.970 27.015", "Si 0.029 5.354 28.401", "Ge -2.678 2.567 28.403", "Si -1.325 9.588 18.663", "Ge 1.391 1.264 18.662", "Si 0.005 2.641 20.053", "Si -1.315 1.240 21.442", "Ge 2.838 5.417 20.053", "Ge 1.402 4.014 21.443", "Si 0.015 5.392 22.831", "Si -1.304 3.991 24.222", "Ge -2.700 2.617 22.833", "Ge 1.412 6.763 24.220", "Si 0.028 8.141 25.610", "Si -1.293 6.740 26.996", "Ge -2.692 5.366 25.612", "Ge 1.424 9.509 27.003", "Si 5.582 5.344 28.380", "Ge -2.673 8.113 28.391", "Si -1.285 3.946 29.793", "Ge 1.424 6.725 29.797", "Si 0.050 8.128 31.187", "Si -1.289 6.715 32.531", "Ge -2.689 5.313 31.184", "Ge 1.429 9.489 32.632", "Si 5.565 5.369 33.997", "Si -1.233 9.452 35.382", "Ge -2.634 8.033 34.018", "Ge 1.397 1.170 35.445", "Ge 2.579 5.088 36.801", "Si -1.281 9.496 29.774", "Ge 1.435 1.155 29.768", "Si 0.066 2.540 31.156", "Si -1.265 1.133 32.511", "Ge 2.866 5.301 31.166", "Ge 1.465 3.877 32.581", "Si 0.016 5.287 33.872", "Si -1.236 3.911 35.319", "Ge -2.596 2.501 33.933", "Ge 1.476 6.594 35.228", "Si 0.359 8.087 36.682", "Ge -2.852 5.017 36.727", "Ni 1.434 3.776 38.576", "Ni -1.295 6.856 40.491", "Ni 1.363 6.083 40.776", "Y -1.192 9.363 38.523", "Si -3.150 7.405 39.145", "Ge 2.946 4.436 40.768", "Si 0.640 8.261 40.554", "Ge -0.144 5.306 39.102", "Ni 1.378 3.940 42.415", "Ni -1.311 6.801 43.955", "Ni 1.529 6.061 43.935", "Ni -1.025 8.748 42.195", "Si -2.906 7.510 42.378", "Ge 3.287 4.458 43.912", "Si 0.522 8.168 43.948", "Ge -0.374 5.476 42.277", "Ni 1.650 9.060 38.375", "Ni 4.458 6.500 40.387", "Ni -3.911 6.167 40.956", "Ni -1.089 3.110 39.084", "Si 2.573 7.296 39.317", "Ge -2.423 4.419 40.491", "Si 0.523 2.659 40.683", "Ge 0.858 11.202 38.783", "Ni 1.592 9.431 42.328", "Ni 4.213 6.734 43.925", "Ni -3.995 6.090 43.869", "Ni -1.208 3.142 42.215", "Si 2.553 7.315 42.295", "Ge -2.271 4.481 43.947", "Si 0.435 2.600 43.974", "Ge 5.363 5.437 42.268", "Si 0.165 2.777 36.871", "Si -1.347 6.651 37.666", "Si 4.360 6.657 37.854", "Ni 1.511 3.872 45.565", "Ni -1.321 6.740 47.238", "Ni 1.542 6.037 47.217", "Ni -1.177 8.729 45.607", "Si -3.004 7.313 45.576", "Ge 3.266 4.477 47.230", "Si 0.514 8.137 47.225", "Ge -0.213 5.449 45.579", "Ni 1.533 3.850 48.867", "Ni -1.302 6.722 50.484", "Ni 1.555 6.018 50.489", "Ni -1.166 8.706 48.866", "Si -2.997 7.305 48.867", "Ge 3.277 4.449 50.537", "Si 0.523 8.117 50.521", "Ge -0.195 5.417 48.858", "Ni 1.543 3.827 52.151", "Ni -1.289 6.707 53.794", "Ni 1.575 6.005 53.794", "Ni -1.142 8.674 52.151", "Si -2.969 7.275 52.151", "Ge 3.293 4.431 53.794", "Si 0.537 8.106 53.794", "Ge -0.176 5.402 52.151", "Ni 1.511 9.423 45.590", "Ni 4.237 6.745 47.237", "Ni -4.004 6.041 47.226", "Ni -1.186 3.172 45.610", "Si 2.550 7.313 45.584", "Ge -2.288 4.473 47.241", "Si 0.522 2.593 47.216", "Ge 5.354 5.458 45.570", "Ni 1.526 9.397 48.869", "Ni 4.244 6.722 50.486", "Ni -3.995 6.016 50.489", "Ni -1.161 3.156 48.866", "Si 2.552 7.303 48.862", "Ge -2.272 4.447 50.535", "Si 0.524 2.568 50.521", "Ge 5.352 5.419 48.858", "Ni 1.543 9.376 52.151", "Ni 4.260 6.707 53.794", "Ni -3.974 6.005 53.794", "Ni -1.142 3.126 52.151", "Si 2.580 7.275 52.151", "Ge -2.255 4.431 53.794", "Si 0.537 2.557 53.794", "Ge 5.373 5.402 52.151"]}, "notes_on_the_results": {"warnings": ["At the interface r²SCAN puts Y 0.60 eV lower in place of Ge, so the main values aren't those of its lowest site.", "The cell is so narrow that on a main site, in r²SCAN, Y presses one of its neighbours to 2.36 Å from one of its copy's, against 3.41 Å in the clean cell. So the results may be far from a lone dopant's.", "Inside NiSi₀.₅Ge₀.₅, r²SCAN puts Y 1.60 eV lower in place of Ge, so the main value from there isn't counted from its lowest site."]}, "run_times": ["r²SCAN relaxation in our DFT code, 30 runs (178 to 179 atoms): 307 to 977 s each on 16 vCPUs (AMD EPYC).", "search of the dopant's sites with the learned potential PET-MAD (178 atoms): 745 s on 16 vCPUs (AMD EPYC).", "r²SCAN single point in our DFT code, 19 runs (2 to 178 atoms): 5 to 666 s each on 16 vCPUs (AMD EPYC).", "r²SCAN single point in our DFT code, 4 runs (178 to 356 atoms): 389 to 705 s each on 32 vCPUs (AMD EPYC).", "r²SCAN relaxation in our DFT code, 5 runs (178 to 356 atoms): 300 to 2,313 s each on 32 vCPUs (AMD EPYC).", "HSE06 single point in our DFT code, 4 runs (178 atoms): 558 to 748 s each on 60 vCPUs (Intel Xeon).", "HSE06 single point in our DFT code, 4 runs (178 atoms): 222 to 294 s each on 32 vCPUs (AMD EPYC).", "HSE06 single point in our DFT code, 2 runs (2 atoms): 6 to 7 s each on 16 vCPUs (AMD EPYC).", "HSE06 single point in our DFT code (8 atoms): 100 s on 16 vCPUs (AMD EPYC).", "r²SCAN band edges of a bulk crystal in our DFT code, 2 runs (4 atoms): 8 to 9 s each on 16 vCPUs (AMD EPYC).", "HSE06 band edges of a bulk crystal in our DFT code (4 atoms): 20 s on 16 vCPUs (AMD EPYC)."]}